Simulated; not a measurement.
{"formula": "ZrFeRhSi2", "space_group": "I-4m2", "property": "magnetic ground state among collinear orders", "method": {"name": "r²SCAN", "program": "dft", "known_error": "On metals of V to Ni other than oxides and halides in our tests, it told rightly whether a magnet has a net moment or is an antiferromagnet in 82 of 96, made strong magnets' net moments 14% too large on average, and gave moments to 13 of 22 that have no magnetic order. Its competing phases and elements may have used any of our builds. Put on one zero, their energies agreed within 0.13 meV per atom in nine of ten, but about one magnetic run in fifty ended in another state."}, "notes": ["The moments are spins alone, and a site's is that within a sphere whose radius is about 0.4 of its atom's shortest bond.", "r²SCAN puts the magnetic metals Cr, Fe and Co too low in energy beside many of their compounds, so one that has been made can seem unstable, most of all where that element is among its competing phases.", "Plain r²SCAN's moments in the antiferromagnetic metals that we tested were about right where the measured ones are large, but 1 to 2 μB too high where those are about 2 μB or less. Plain r²SCAN also gives moments, small or large, to many metals that have no magnetic order."], "caution": "Some of these results are doubtful; see the notes after them.", "values": {"magnetic_order": "antiferromagnetic", "kind_of_order_is_decided_in_this_method": true, "net_moment_μB_per_formula_unit": 0.0, "site_moments_μB": {"Zr": [0.05, -0.05], "Fe": [1.9, -1.9], "Si": [0.03, -0.03, 0.0]}, "list_of_orders": [{"order": "the ground state's order (spins opposed in half of the Fe–Fe pairs at 3.87 Å and half at 5.63 Å)", "energy_meV_per_magnetic_atom": -109}, {"order": "spins opposed in none of the Fe–Fe pairs at 3.87 Å and all at 5.63 Å", "energy_meV_per_magnetic_atom": -46}, {"order": "spins opposed in all of the Fe–Fe pairs at 3.87 Å and half at 5.63 Å (1.1 μB on Fe)", "energy_meV_per_magnetic_atom": -33}, {"order": "parallel spins", "energy_meV_per_magnetic_atom": 0}]}, "structure": {"cell": {"a": 3.868, "c": 9.845}, "sites": [["Zr", "2a", 0, 0, 0], ["Fe", "2c", 0, 0.5, 0.25], ["Rh", "2d", 0, 0.5, 0.75], ["Si", "4e", 0, 0, 0.3816]], "relaxed_in": "r²SCAN", "starting_structure": "a calculated one from the Open Quantum Materials Database"}, "ground_state": {"method": "r²SCAN", "program": "dft", "energy_above_hull_meV_per_atom": 49}, "notes_on_the_results": {"notes": ["By their coarse meshes of k-points, the list's energies can be several meV off.", "Spins are opposed in half of the Fe–Fe pairs at 3.87 Å and in all at 5.47 Å. The spins form alternating (101) layers, 3.6 Å apart.", "This is the lowest state found from 11 collinear starts. The list's distances and energies, per Fe, are from rougher runs with fewer k-points, on one structure close to the final one. With the two compared states relaxed and with the full k-points, this state lies 13.9 meV per Fe below the state without moments.", "In its magnetic order, a distortion strains the crystal by up to 1.2% and shifts atoms by up to 0.06 Å, which is averaged out in the structure that is given."]}}